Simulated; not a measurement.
{"formula": "ZnIrCl6", "space_group": "C2", "property": "magnetic ground state among collinear orders", "method": {"name": "r²SCAN+rVV10", "program": "The DFT code, and the DFT code for spin–orbit coupling, in r²SCAN's locally collinear form", "known_error": "On oxides and halides that come out as metals without a U in our tests, it told rightly whether a magnet has a net moment or is an antiferromagnet in 25 of 44, and gave moments to 32 of 38 that have no magnetic order. Its competing phases and elements may have used any of our builds. Put on one zero, their energies agreed within 0.13 meV per atom in nine of ten, but about one magnetic run in fifty ended in another state."}, "notes": ["The moments are spins alone, and a site's is that within a sphere whose radius is about 0.4 of its atom's shortest bond. That holds only a third to three quarters of a 4d or 5d ion's spin.", "A label such as Cl1 counts that element's sites, in the structure's order.", "The values with spin–orbit coupling rest on a further run, with no atom moved and the spins started along c. All the others leave it out.", "The ground state's two gaps alone don't show whether spin–orbit coupling has inverted the bands.", "Without a U, r²SCAN+rVV10 can turn an insulating oxide or halide with moments into a metal.", "The magnetic orders were compared without spin–orbit coupling, which is strong on Ir, and can change which is lowest.", "r²SCAN+rVV10 can give a metal moments that are too large, or that the real one lacks, and can choose the wrong order."], "caution": "Some of these results are doubtful; see the notes after them.", "structure": {"cell": {"a": 6.066, "b": 10.506, "c": 5.975, "beta": 109.77}, "sites": [["Zn", "2a", 0, 0, 0], ["Ir", "2a", 0, 0.3322, 0], ["Cl", "4c", 0.2278, 0.1732, 0.2391], ["Cl", "4c", 0.2365, 0.3363, 0.766], ["Cl", "4c", 0.2414, 0.4871, 0.2375]], "relaxed_in": "r²SCAN+rVV10", "starting_structure": "a calculated one from the Open Quantum Materials Database"}, "values": {"magnetic_order": "ferromagnetic", "kind_of_order_is_decided_in_this_method": true, "net_moment_μB_per_formula_unit": 1.0, "magnetisation_T": 0.065, "site_moments_μB": {"Ir": 0.46, "Cl1": 0.05, "Cl2": 0.07, "Cl3": 0.05}, "spin_polarisation_at_fermi_level_percent": -98, "whole_band_gap_of_the_insulating_spin_eV": 2.59, "with_spin_orbit": {"sizes_of_spin_moments_μB": {"Ir": 0.14}, "net_spin_moment_μB_per_formula_unit": 0.27}, "without_it_on_the_same_k_points": {"sizes_of_spin_moments_μB": {"Ir": 0.46}, "net_spin_moment_μB_per_formula_unit": 1.0}, "list_of_orders": [{"order": "parallel spins", "energy_meV_per_magnetic_atom": 0}, {"order": "spins opposed in all of the Ir–Ir pairs at 5.97 Å, none at 6.07 Å and all at 6.93 Å", "energy_meV_per_magnetic_atom": 10.8}, {"order": "spins opposed in half of the Ir–Ir pairs at 5.97 Å, 1/3 at 6.07 Å and none at 6.93 Å", "energy_meV_per_magnetic_atom": 15.6}, {"order": "spins opposed in all of the Ir–Ir pairs at 5.97 Å, 2/3 at 6.07 Å and none at 6.93 Å (0.3 μB on Ir)", "energy_meV_per_magnetic_atom": 23}]}, "ground_state": {"method": "r²SCAN+rVV10", "program": "The DFT code, and the DFT code for spin–orbit coupling, in r²SCAN's locally collinear form", "energy_above_hull_meV_per_atom": 0}, "notes_on_the_results": {"notes": ["By their coarse meshes of k-points, the list's energies can be several meV off.", "The polarisation is averaged over about 0.1 eV, and is negative since it favours the minority spin.", "This is the lowest state found from eight collinear starts. The list's distances and energies, per Ir, are from rougher runs with fewer k-points, on the structure relaxed from parallel spins. With the two compared states relaxed and with the full k-points, the best other state (spins opposed in none of the pairs at 5.97 Å, 2/3 at 6.07 Å and all at 6.93 Å) lies 9.7 meV per Ir higher. The list leaves out further states, from +27 up.", "It is a half-metal, with its gap in the majority spin.", "The run with the coupling has a gap of 0.20 eV, and the ground state has none without it, where one under 0.05 eV counts as none.", "With spin–orbit coupling, Ir's spin density can point many ways within each atom, and r²SCAN has no unique form for that. The run with it takes the locally collinear form, which follows the spin's direction at each point. The gap and Ir's spin can depend strongly on that choice, and on the code. The projected form, which is the DFT code's default and takes only the spin along one axis, tends to give narrower gaps, and the multicollinear form wider ones. None is known to be the most accurate.", "The integral of the spin density's size, whatever its direction, is 1.02 μB per formula unit with the coupling and 1.05 without it."]}}